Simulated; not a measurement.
{"material": "amorphous SiO₂/largely crystalline HfO₂ with an oxide layer of 50% Ba and 50% W", "family": "dipole layers between amorphous silica and largely crystalline hafnia", "design": {"dopant": "Ba", "codopant": "W", "share": 50}, "added_cations_1e14_per_cm2": {"Ba": 3.63, "W": 3.63}, "method": "Learned potentials made this structure. NEP89 quenched the two films, and PET-MAD relaxed them, and then, with every mass set to 25 u, melted the middle of the stack at 5000 K, held it at 3200 K for 4.5 ps, cooled it to 1400 K in 9 ps and then to 100 K, and relaxed it. r²SCAN at 500 eV (PAW, Γ point, dipole correction) then relaxed it for up to 12 steps, towards 0.12 eV/Å. Atoms tagged 0 stayed where the potentials put them, and those tagged 2 moved as one body. The undoped stacks' and crystalline oxides' values were calculated beforehand in the DFT code, with the same PAW files. A threshold shift is the vacuum step of a blank, which is the same stack with a layer of HfO₂, less this stack's.", "check_against_measurements": "This method missed its check: for six elements, differences between mean shifts were 0.32 V off, where 0.25 was allowed and predicting no change gives 0.44. That supports a large change's direction, and not its size. The other quantities are unchecked. No measured shift was compared for Ba. No measured shift was compared for W.", "limits": "There is no silicon channel, gate metal or fixed charge, and the layer was put at the interface by hand. The potentials have no explicit long-range electrostatics. PET-MAD's energies favour large dipoles more than r²SCAN's do, so it probably exaggerates differences between layers. The slab's free faces can set its gap. The melt's height is fixed by an assumed volume for each oxide, which the added thickness mostly repeats.", "note": "This is one small glass. Its step scatters from glass to glass by 0.6 to 1.2 V, depending on the layer, so only the mean of many is a prediction. A state's shares are as the DFT code divides it among the atoms, and another division would give other shares.", "zero_of_the_shifts": "The blank only adds HfO₂ to HfO₂, which should shift nothing, yet its vacuum step lies 0.26 ± 0.05 V from that of the stack with no layer, for an unknown cause. So the zero of these shifts is unsure by about that much, and those from the blank were mostly more negative than the measured ones.", "threshold_shift_of_all_cells_V": {"mean": -0.804, "standard_error": 0.086, "cells": 128, "mean_from_the_stack_with_no_layer": -0.54}, "r2SCAN": {"vacuum_step_hafnia_less_silica_eV": -1.575, "slab_gap_eV": 3.594, "highest_filled_state_shares": {"O": 0.94, "Si": 0.04, "Hf": 0.0, "Ba": 0.02, "W": 0.0}, "lowest_empty_state_shares": {"O": 0.43, "Si": 0.0, "Hf": 0.07, "Ba": 0.02, "W": 0.49}, "threshold_shift_V": -0.287, "largest_force_left_eV_per_angstrom": 0.107, "dopants": {"Ba": {"effective_coordination_number": 6.2, "oxygen_bond_angstrom": 2.744, "share_of_its_oxygens_on_Si": 0.11, "share_of_its_oxygens_on_Hf": 0.47}, "W": {"effective_coordination_number": 4.13, "oxygen_bond_angstrom": 1.804, "share_of_its_oxygens_on_Si": 0.11, "share_of_its_oxygens_on_Hf": 0.44}}, "Si_O_Si_bridges": 47, "oxygens_on_one_Si": 3, "O_O_bonds": 0}, "structure_from_the_learned_potentials": {"cell_angstrom": [10.5, 10.5, 30.0], "elements": "O O O O Si O Si O O O O O Si O O Si Si Si O Si Si O O O Si O Si O O Si O O O Si O O O O O Si Si O O Si O O O O O Si Si O O O O O O Si Si O Si O O O Si Si O O Si O O Si O Hf Hf O O O O O O O O O O O O Hf O O Hf Hf O O O Hf Hf O O Hf O Hf Hf O Hf Hf Hf Hf O O Hf O Hf O O O O O O O O O O Hf O O O O Hf Hf Hf Hf O O O O Hf O Hf O O Hf O O O O Ba O O O O W O O O Ba Ba O O O O O W W O O W Ba", "tags": "010011110010000101000110111100010010000011101100100010111111000110101101212112222211122112221222111211121121112222121111211121222112122222212111111111111111111111111111", "positions_angstrom": [[7.958, 3.794, 7.526], [6.292, 8.451, 9.815], [5.118, 6.359, 5.226], [9.864, 5.05, 5.975], [2.944, 9.546, 9.513], [0.667, 3.096, 9.583], [3.38, 4.381, 10.801], [6.126, 10.186, 11.84], [9.252, 0.925, 7.678], [0.346, 1.408, 5.544], [0.829, 5.067, 14.052], [6.62, 9.999, 7.54], [1.799, 3.466, 8.489], [5.679, 4.941, 7.315], [5.818, 0.955, 5.367], [9.638, 8.124, 11.753], [1.825, 1.175, 6.222], [6.424, 8.668, 11.402], [1.164, 7.209, 6.433], [4.845, 2.131, 5.918], [5.746, 4.946, 5.682], [6.392, 3.761, 9.59], [6.645, 2.254, 11.716], [1.703, 10.051, 6.228], [0.615, 3.256, 11.182], [4.725, 3.924, 11.597], [8.772, 5.458, 11.458], [2.029, 3.991, 11.626], [5.318, 7.782, 7.556], [0.31, 5.913, 7.007], [3.46, 8.271, 5.881], [9.828, 4.217, 11.486], [8.858, 8.914, 8.707], [5.643, 9.071, 8.489], [3.587, 5.982, 10.71], [2.117, 8.838, 8.306], [7.311, 4.863, 5.217], [4.976, 3.59, 5.166], [1.847, 2.175, 7.51], [2.095, 8.552, 6.708], [9.291, 7.439, 9.238], [0.008, 9.384, 12.282], [7.775, 0.588, 10.003], [9.296, 1.217, 6.048], [7.308, 4.822, 11.873], [3.191, 3.786, 9.288], [4.357, 10.012, 8.807], [9.771, 6.56, 8.032], [8.41, 6.306, 10.089], [6.4, 3.652, 7.999], [5.002, 7.804, 5.956], [8.697, 2.614, 5.472], [10.408, 7.794, 10.359], [8.28, 0.032, 5.499], [10.252, 0.143, 10.069], [8.404, 0.668, 12.777], [5.339, 7.621, 12.094], [9.014, 0.046, 9.067], [7.361, 0.81, 11.61], [2.831, 7.075, 12.938], [6.719, 10.214, 5.903], [3.318, 1.574, 5.644], [5.481, 2.404, 7.428], [0.548, 1.791, 11.881], [0.814, 0.214, 11.336], [8.514, 4.124, 6.03], [3.303, 8.502, 10.698], [6.064, 8.851, 5.278], [6.296, 3.704, 11.192], [8.008, 8.464, 11.808], [1.253, 4.799, 7.739], [3.788, 7.299, 11.604], [6.334, 2.459, 23.01], [9.463, 9.276, 20.503], [7.799, 2.456, 24.403], [2.136, 0.19, 10.284], [6.275, 6.023, 19.11], [1.081, 5.959, 23.014], [1.082, 9.463, 23.01], [1.084, 2.462, 23.02], [9.057, 9.472, 22.813], [3.845, 7.713, 24.769], [4.943, 0.813, 21.009], [2.999, 7.646, 20.618], [5.654, 2.93, 16.271], [6.651, 4.204, 24.832], [3.808, 9.473, 22.814], [1.625, 6.194, 20.934], [10.1, 0.728, 21.216], [3.844, 4.211, 24.78], [5.221, 7.707, 23.304], [7.804, 5.956, 24.402], [1.017, 6.0, 19.026], [1.406, 7.712, 24.822], [9.06, 2.46, 22.821], [5.215, 0.709, 23.302], [0.775, 1.034, 19.253], [0.845, 3.612, 18.118], [7.619, 0.693, 16.313], [10.465, 0.712, 23.305], [6.423, 8.599, 18.615], [4.746, 7.428, 19.41], [5.993, 10.497, 19.366], [6.657, 7.707, 24.828], [9.936, 4.469, 19.33], [3.933, 2.851, 20.714], [7.804, 9.46, 24.399], [3.703, 1.91, 17.0], [2.393, 1.333, 20.553], [8.992, 8.219, 17.271], [2.554, 5.959, 24.399], [6.331, 9.458, 23.014], [2.552, 2.46, 24.408], [9.091, 4.211, 24.776], [0.487, 0.386, 15.093], [1.4, 0.709, 24.832], [5.28, 0.793, 17.644], [1.292, 9.616, 19.947], [8.28, 7.473, 20.1], [5.39, 4.15, 21.24], [9.091, 0.708, 24.778], [8.783, 5.685, 18.172], [0.198, 4.564, 21.171], [7.119, 5.897, 20.891], [6.648, 0.709, 24.828], [6.793, 6.849, 16.518], [3.842, 0.712, 24.776], [1.403, 4.213, 24.834], [10.469, 7.712, 23.301], [3.017, 9.846, 20.846], [8.392, 1.993, 20.777], [10.468, 4.208, 23.308], [8.129, 4.131, 20.541], [9.058, 5.962, 22.817], [9.096, 7.713, 24.77], [3.811, 5.957, 22.816], [2.553, 9.464, 24.398], [3.809, 2.464, 22.822], [5.216, 4.205, 23.308], [2.763, 4.504, 20.41], [6.332, 5.955, 23.017], [2.601, 4.628, 18.317], [5.624, 7.425, 21.219], [2.737, 9.092, 15.194], [9.696, 2.402, 19.401], [3.707, 6.308, 18.096], [0.335, 3.036, 15.66], [0.157, 7.666, 21.255], [2.016, 0.969, 17.627], [9.495, 6.612, 12.446], [0.291, 7.777, 14.738], [7.748, 7.194, 17.98], [7.029, 1.924, 19.026], [7.684, 0.028, 20.568], [3.16, 1.434, 14.998], [1.204, 8.37, 17.505], [8.644, 9.58, 14.6], [2.087, 10.476, 12.695], [2.452, 6.421, 15.751], [4.183, 9.446, 19.309], [3.931, 3.0, 18.723], [9.811, 10.189, 18.762], [1.552, 6.643, 14.268], [2.122, 0.063, 14.47], [2.988, 3.768, 16.49], [8.37, 3.234, 16.857], [7.037, 2.113, 17.14], [4.93, 5.372, 15.653]]}, "structure_after_r2SCAN": {"cell_angstrom": [10.5, 10.5, 30.0], "elements": "O O O O Si O Si O O O O O Si O O Si Si Si O Si Si O O O Si O Si O O Si O O O Si O O O O O Si Si O O Si O O O O O Si Si O O O O O O Si Si O Si O O O Si Si O O Si O O Si O Hf Hf O O O O O O O O O O O O Hf O O Hf Hf O O O Hf Hf O O Hf O Hf Hf O Hf Hf Hf Hf O O Hf O Hf O O O O O O O O O O Hf O O O O Hf Hf Hf Hf O O O O Hf O Hf O O Hf O O O O Ba O O O O W O O O Ba Ba O O O O O W W O O W Ba", "tags": "010011110010000101000110111100010010000011101100100010111111000110101101212112222211122112221222111211121121112222121111211121222112122222212111111111111111111111111111", "positions_angstrom": [[7.958, 3.794, 7.526], [6.311, 8.475, 9.813], [5.118, 6.359, 5.226], [9.864, 5.05, 5.975], [2.949, 9.546, 9.512], [0.665, 3.116, 9.583], [3.365, 4.437, 10.816], [6.155, 10.233, 11.824], [9.252, 0.925, 7.678], [0.346, 1.408, 5.544], [1.002, 5.429, 14.204], [6.62, 9.999, 7.54], [1.799, 3.466, 8.489], [5.679, 4.941, 7.315], [5.818, 0.955, 5.367], [9.694, 8.18, 11.763], [1.825, 1.175, 6.222], [6.503, 8.728, 11.388], [1.164, 7.209, 6.433], [4.845, 2.131, 5.918], [5.746, 4.946, 5.682], [6.402, 3.805, 9.584], [6.6, 2.292, 11.683], [1.703, 10.051, 6.228], [0.61, 3.298, 11.176], [4.725, 3.991, 11.577], [8.777, 5.516, 11.474], [2.019, 4.028, 11.643], [5.318, 7.782, 7.556], [0.31, 5.913, 7.007], [3.46, 8.271, 5.881], [9.84, 4.278, 11.485], [8.858, 8.914, 8.707], [5.643, 9.071, 8.489], [3.552, 6.048, 10.774], [2.117, 8.838, 8.306], [7.311, 4.863, 5.217], [4.976, 3.59, 5.166], [1.847, 2.175, 7.51], [2.095, 8.552, 6.708], [9.312, 7.45, 9.244], [0.111, 9.451, 12.241], [7.726, 0.622, 9.923], [9.296, 1.217, 6.048], [7.313, 4.863, 11.879], [3.174, 3.834, 9.305], [4.357, 10.012, 8.807], [9.771, 6.56, 8.032], [8.415, 6.34, 10.097], [6.4, 3.652, 7.999], [5.002, 7.804, 5.956], [8.697, 2.614, 5.472], [10.437, 7.803, 10.363], [8.28, 0.032, 5.499], [10.218, 0.187, 10.059], [8.49, 0.79, 12.599], [5.45, 7.652, 12.095], [8.993, 0.052, 9.05], [7.356, 0.876, 11.528], [3.103, 7.194, 13.087], [6.719, 10.214, 5.903], [3.318, 1.574, 5.644], [5.481, 2.404, 7.428], [0.55, 1.832, 11.863], [0.811, 0.271, 11.294], [8.514, 4.124, 6.03], [3.352, 8.553, 10.735], [6.064, 8.851, 5.278], [6.29, 3.756, 11.183], [8.087, 8.572, 11.758], [1.253, 4.799, 7.739], [3.876, 7.361, 11.641], [7.11, 3.442, 22.635], [10.24, 10.287, 20.15], [8.574, 3.44, 24.027], [2.106, 0.197, 10.225], [7.079, 7.022, 18.757], [1.857, 6.942, 22.638], [1.857, 10.447, 22.634], [1.86, 3.445, 22.644], [9.832, 10.455, 22.437], [4.621, 8.696, 24.393], [5.717, 1.765, 20.644], [3.728, 8.61, 20.173], [6.422, 3.935, 15.864], [7.427, 5.188, 24.457], [4.584, 10.456, 22.438], [2.398, 7.118, 20.553], [10.841, 1.742, 20.865], [4.619, 5.194, 24.404], [5.997, 8.69, 22.928], [8.579, 6.939, 24.026], [1.762, 6.87, 18.67], [2.182, 8.695, 24.446], [9.835, 3.443, 22.445], [5.991, 1.692, 22.927], [1.552, 2.093, 18.968], [1.648, 4.373, 17.917], [8.653, 1.957, 15.933], [11.241, 1.695, 22.929], [7.146, 9.562, 18.242], [5.481, 8.395, 19.026], [6.749, 11.47, 19.001], [7.432, 8.69, 24.453], [10.679, 5.39, 18.979], [4.715, 3.852, 20.286], [8.579, 10.444, 24.023], [4.426, 2.754, 16.557], [3.185, 2.327, 20.237], [9.695, 9.282, 17.094], [3.329, 6.942, 24.023], [7.106, 10.442, 22.638], [3.328, 3.444, 24.032], [9.867, 5.194, 24.4], [1.156, 0.699, 15.156], [2.175, 1.692, 24.456], [6.144, 1.74, 17.191], [2.036, 10.648, 19.67], [9.017, 8.491, 19.808], [6.17, 5.123, 20.871], [9.866, 1.692, 24.402], [9.602, 6.738, 17.88], [0.988, 5.49, 20.805], [7.905, 6.911, 20.564], [7.424, 1.692, 24.452], [7.63, 7.856, 16.109], [4.617, 1.695, 24.4], [2.178, 5.196, 24.458], [11.244, 8.695, 22.925], [3.791, 10.828, 20.484], [9.089, 2.985, 20.44], [11.243, 5.192, 22.932], [8.901, 5.137, 20.2], [9.834, 6.945, 22.441], [9.871, 8.696, 24.394], [4.586, 6.94, 22.441], [3.328, 10.447, 24.022], [4.584, 3.447, 22.446], [5.991, 5.189, 22.932], [3.582, 5.495, 19.963], [7.108, 6.938, 22.641], [3.326, 5.542, 17.82], [6.353, 8.4, 20.843], [3.346, 9.431, 15.025], [10.351, 3.34, 19.035], [4.573, 7.19, 17.678], [0.675, 3.314, 15.693], [0.942, 8.631, 20.869], [2.773, 1.907, 17.316], [9.473, 6.676, 12.465], [0.59, 8.181, 14.63], [8.473, 8.151, 17.67], [7.67, 2.924, 18.745], [8.448, 0.997, 20.183], [3.797, 1.815, 14.703], [1.845, 9.273, 17.363], [9.066, 10.146, 14.628], [2.251, 10.675, 12.631], [2.559, 6.838, 16.035], [4.928, 10.433, 18.919], [4.668, 3.882, 18.291], [10.619, 11.229, 18.422], [1.804, 6.948, 14.442], [2.699, 0.417, 14.323], [3.763, 4.557, 16.027], [9.007, 4.397, 16.866], [7.743, 3.169, 16.842], [5.616, 6.405, 15.258]]}, "run_times": ["melt and quench of 2 cells with the learned potential PET-MAD, 64 runs (168 atoms): 2,217 to 6,016 s each on 4 vCPUs (AMD EPYC, Intel Xeon).", "r²SCAN relaxation, 128 runs (168 atoms): 144 to 1,282 s each on 16 vCPUs (AMD EPYC, Intel Xeon).", "HSE06 single point, 4 runs (168 atoms): 447 to 1,241 s each on 16 vCPUs (AMD EPYC, Intel Xeon)."]}